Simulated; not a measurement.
{"formula": "Mg3NiO4", "space_group": "Pm-3m", "property": "core-level binding energy in X-ray photoemission", "of": {"line": "O 1s"}, "method": {"name": "r²SCAN+U (U = 2.4 eV on Ni) without the valence electrons' spin–orbit coupling, with a core electron taken out of one atom in a supercell of 64 atoms, and the valence electrons relaxed (ΔSCF)", "program": "dft", "known_error": "We have set no line with a U against a measurement. Without one, r²SCAN's own energies in crystals with a gap were usually too high, by up to 1.3 eV for a 1s line and 3.8 for others."}, "notes": ["The spins were started in the crystal's antiferromagnetic order.", "Counted from the valence band's top, an energy tells as much of that top as of the atom's charge, and a spectrum that is counted from the Fermi level would lie higher.", "The sites of O are numbered as the structure lists them, and a value without a site is the mean over its atoms.", "The energies are the calculation's own, with no measured line to set their scale. In the supercell, the DFT code's search for a lower state of the electrons was off. Satellites, vibrations and surfaces are left out.", "The remaining notes are on the crystal's structure and ground state.", "In our tests on oxides of divalent Mn or Ni, the gap in r²SCAN with a U was mostly too narrow, by up to 1.8 eV.", "r²SCAN+U can choose the wrong magnetic order, or give one to a crystal that really has none."], "structure": {"cell": {"a": 4.201}, "sites": [["Mg", "3c", 0, 0.5, 0.5], ["Ni", "1a", 0, 0, 0], ["O", "1b", 0.5, 0.5, 0.5], ["O", "3d", 0.5, 0, 0]], "relaxed_in": "r²SCAN+U (U = 2.4 eV on Ni)", "starting_structure": "a calculated one from the Materials Project"}, "values": {"binding_energy_from_the_valence_band_top_eV": 528.42, "binding_energy_from_the_valence_band_top_by_site_eV": {"O1": 528.46, "O2": 528.41}, "counted_from": "the valence band's top"}, "ground_state": {"method": "r²SCAN+U", "program": "dft", "energy_above_hull_meV_per_atom": 0, "magnetic_order": "antiferromagnetic"}, "notes_on_the_results": {"notes": ["The same calculation in plain r²SCAN gives a mean of 528.93 eV.", "The hole leaves the supercell charged. The DFT code adds 0.62 eV for its periodic images, with the electrons' permittivity of 3.9 that it gives in PBEsol+U."]}, "run_times": {"this_property": ["r²SCAN+U single point (16 atoms, 32 k-points, spin-polarised): 4 s on 4 vCPUs (AMD EPYC).", "PBEsol+U DFPT permittivity and Born charges with their ground state (16 atoms, 4×4×4 k-mesh, 6×6×6 k-mesh for the field's response in a reduced basis, spin-polarised): 59 s on 4 vCPUs (AMD EPYC).", "pydefect, image-charge correction: 1 s on 4 vCPUs (Intel Xeon).", "r²SCAN+U ΔSCF core-level binding energy from a ground state and a core-hole run, 2 runs (64 atoms, 2×2×2 k-mesh, spin-polarised): 28 to 33 s each on 16 vCPUs (AMD EPYC).", "r²SCAN single point (16 atoms, 32 k-points, spin-polarised): 3 s on 4 vCPUs (AMD EPYC).", "r²SCAN ΔSCF core-level binding energy from a ground state and a core-hole run, 2 runs (64 atoms, 2×2×2 k-mesh, spin-polarised): 24 to 32 s each on 16 vCPUs (AMD EPYC).", "Together these used 36 vCPU-minutes."]}}